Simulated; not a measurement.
{"formula": "NaMnP", "space_group": "P4/nmm", "property": "orbital make-up of the electronic states", "method": {"name": "r²SCAN, with Löwdin's projections of the states", "program": "our DFT code", "known_error": "In our tests on 61 crystals, our DFT code and VASP agreed within 0.05 eV on a centre and 1 point on a share nine times in ten, but another choice of orbitals often changes a share by 10 to 60% of itself, and typically moves a centre by 0.1 eV, or by 0.3 for an early metal's d and 0.7 for a metal's p."}, "notes": ["Our DFT code projects the states on free atoms' orbitals, made orthogonal by Löwdin's method, and our own script averages over energy, so counts and shares are approximate.", "A shell's centre is the mean energy of the middle 80% of its filled states, over all its element's atoms, and its marks are the means around their 10% and 90% points. Its count includes its share of the bonds, so a formally empty shell has one too.", "Energies are from the valence-band top, and states are counted down to −12 eV, or −17 for P 3p. A shell may have gaps between its marks, so its centre is a mean and needn't be a level. Weight in a distant band can pull a mark far out, and the centre too.", "The shares of the highest filled and the lowest empty state are means over any states that are degenerate with them. Those within 0.3 eV can differ, since a flatter band nearby can outweigh that state.", "The rest of the states lies in shells that aren't named, such as most elements' outer s, or in no orbital, as between the atoms. Most metals' empty p shells aren't projected on, so their neighbours' counts and shares take in part of that weight.", "The remaining notes are on the crystal's structure and ground state.", "r²SCAN can choose the wrong magnetic order, or give one to a crystal that really has none."], "caution": "The crystal's structure or ground state is in some doubt; see the notes after the results.", "values": {"filled_shells": {"Mn 3d": {"electrons_per_atom": 5.6, "centre_eV": -2.93, "lower_mark_eV": -4.4, "upper_mark_eV": -1.0}, "P 3p": {"electrons_per_atom": 4.5, "centre_eV": -2.84, "lower_mark_eV": -4.7, "upper_mark_eV": -0.8}}, "shares_within_0.3_eV_of_the_valence_band_top_percent": {"Mn 3d": 48, "P 3p": 47, "the rest": 5}, "shares_within_0.3_eV_of_the_conduction_band_bottom_percent": {"Mn 3d": 73, "P 3p": 4, "the rest": 23}, "shares_of_the_highest_filled_state_percent": {"Mn 3d": 49, "P 3p": 48, "the rest": 3}, "shares_of_the_lowest_empty_state_percent": {"Mn 3d": 71, "P 3p": 1, "the rest": 28}}, "structure": {"origin_choice": 2, "cell": {"a": 4.056, "c": 6.827}, "sites": [["Na", "2c", 0.25, 0.25, 0.3593], ["Mn", "2a", 0.75, 0.25, 0], ["P", "2c", 0.25, 0.25, 0.7962]], "relaxed_in": "r²SCAN", "starting_structure": "a calculated one from the Materials Project"}, "ground_state": {"method": "r²SCAN", "program": "our DFT code", "energy_above_hull_meV_per_atom": 0, "magnetic_order": "antiferromagnetic"}, "notes_on_the_results": {"notes": ["The remaining notes are on the crystal's structure and ground state.", "Without a U, the gap in r²SCAN of a compound with moments on an open d shell can be several times too narrow."]}, "run_times": {"this_property": ["Our DFT code, r²SCAN single point with density of states (6 atoms, 245 k-points, 1,568-point k-mesh for the density of states, spin-polarised): 13 s on 16 vCPUs (AMD EPYC)."]}}